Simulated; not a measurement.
{"formula": "BaO", "space_group": "P6_3/mmc", "property": "point defect", "of": {"defect": "K on Ba's site"}, "method": {"name": "DD-RSH-CAM supercell at one k-point, with the atoms held where r²SCAN left them after a search in PBEsol, and corrected for its size", "program": "VASP 6.6.1, with our DFT code for the band gap and the permittivities, and pydefect 0.10.1 for the correction", "known_error": "Four deep acceptors' levels were 0.4 to 1.2 eV deeper than measured."}, "notes": ["Charges from +1 to −1 were calculated, in a supercell of 48 atoms whose images lie 10.1 Å apart. There, at one mean-value k-point, away from Γ, VASP relaxed seven defect structures with PBEsol, and then, with r²SCAN, the best at each charge that the defect held. A relaxation stops, often at its first step in the second functional, once it is predicted to gain under 4 meV more in the first or 8 meV in the second, and that gain is counted. One that runs out of steps may have up to 50 meV left. The size correction (after Kumagai and Oba) uses a static permittivity of 16 to 38 by axis.", "This K has no valence electron left to give once the defect's charge is −1, so at +1 the further holes are on the host's atoms, some of which may have formed a new bond. Only the nearest neighbours are listed, so longer bonds may be left out.", "In our tests on nine oxides of Zn, Cd or main-group metals, DD-RSH-CAM's gap was always wider than the measured one, by 0.7 eV on average. So this gap may be too wide, and levels may lie nearer one edge or both than is given.", "The remaining notes are on the crystal's structure and ground state.", "A real form can lie above another if it is made at high pressure or temperature. DFT can also misrank two forms, as r²SCAN puts rutile above anatase, and hcp Co above bcc.", "The gap in r²SCAN is typically 20 to 30% too narrow, by our tests."], "caution": "Some of these results are doubtful; see the notes after them.", "structure": {"cell": {"a": 3.787, "c": 6.616}, "sites": [["Ba", "2c", "1/3", "2/3", 0.25], ["O", "2a", 0, 0, 0]], "relaxed_in": "r²SCAN", "starting_structure": "a calculated one from the Materials Project"}, "values": {"host_band_gap_eV": 4.94, "stable_charges": [1, -1], "further_charges_may_be_stable": true, "transition_levels": [{"charges": "+1/-1", "above_valence_band_eV": 1.32, "below_conduction_band_eV": 3.62}]}, "ground_state": {"method": "r²SCAN", "program": "our DFT code", "energy_above_hull_meV_per_atom": 15, "magnetic_order": "none"}, "notes_on_the_results": {"notes": ["VASP then ran DD-RSH-CAM on three of the defect's structures and on the perfect cell, with the atoms held. Those are the states that were stable in r²SCAN or might become so, and the hybrid hasn't tested any other charge. The valence-band top is the perfect cell's highest level, moved by r²SCAN's step from its k-point to the true top, and the gap of 4.9 eV is DD-RSH-CAM's by our DFT code. DD-RSH-CAM's share of exact exchange falls from 100% at short range to 24% at long range, which is the inverse of the crystal's electronic permittivity, and is half way between at 0.4 Å.", "As the Fermi level rises through the gap, the defect's charge goes from +1 to −1. (+1/−1) lies 1.32 eV above the valence-band top and 3.62 eV below the conduction-band bottom. It takes more than one electron at once, but there the charge 0 lies 0.04 eV higher, so near that a negative U isn't shown.", "Counting from the valence-band top, the study from r²SCAN's energies, in HSE06's gap of 3.8 eV, has (+1/0) unsettled at 0.16 eV; (0/−1) at 0.44 eV. That puts (0/−1) 3.36 eV below HSE06's conduction-band bottom. That study's energy at a charge of 0 isn't plain r²SCAN's, whose self-interaction tends to spread a carrier. The trapped hole's energy is taken from its orbital, as calculated in the same structure without that carrier.", "At a charge of −1, it has 6 O at 2.84 Å, where Ba had 6 O at 2.74 Å. At a charge of +1, it has 6 O at 2.59 to 2.81 Å, where Ba had 6 O at 2.74 Å, and lies 0.3 Å off the site, and 2 O atoms have moved 0.9 Å off their sites.", "At a charge of +1, DD-RSH-CAM leaves a force of 1.1 eV/Å, net of any in the perfect cell, on an atom, so that state might gain up to some tenths of an eV by relaxing. With self-interaction taken out, the study in r²SCAN traps a hole 0.44 eV from the valence-band top, at a charge of 0. Methods can differ by half an eV or more on such a carrier, even on one structure.", "The remaining notes are on the crystal's structure and ground state.", "The crystal lies 15 meV per atom above another structure of this formula, a measured one (COD 9008599) in space group Fm-3m."]}, "run_times": {"this_property": ["Our DFT code, r²SCAN DFPT permittivity and Born charges with their ground state (4 atoms, 196 k-points, 196-point k-mesh for the density and further k-points of its own for the field's response): 11 s on 4 vCPUs (AMD EPYC).", "Our DFT code, RPA@r²SCAN dielectric matrix at one q-point with its ground state (4 atoms, 2×2×2 k-mesh, 738 empty bands, 150 eV screening cutoff): 7 s on 4 vCPUs (AMD EPYC).", "Our DFT code, DD-RSH-CAM single point (4 atoms, 144 k-points): 13 s on 16 vCPUs (AMD EPYC).", "Our DFT code, DD-RSH-CAM's screened stand-in single point with band energies (4 atoms, 144 k-points, bands at 1 k-point): 15 s on 16 vCPUs (AMD EPYC).", "Our DFT code, r²SCAN single point (4 atoms, 144 k-points): 4 s on 4 vCPUs (Intel Xeon).", "Our DFT code, HSE06 single point with band energies (4 atoms, 144 k-points, bands at 1 k-point): 7 s on 16 vCPUs (AMD EPYC).", "Our DFT code, r²SCAN single point with band energies (4 atoms, 320 k-points, bands at 4 k-points): 7 s on 4 vCPUs (Intel Xeon Platinum 8259CL).", "Our DFT code, r²SCAN DFPT Γ-point phonons, permittivity and Born charges with their ground state (4 atoms, 196 k-points, 196-point k-mesh for the density and further k-points of its own for the field's response): 15 s on 4 vCPUs (Intel Xeon 6975P-C).", "pydefect, finite-size charge corrections, 11 runs: 2 to 3 s each on 4 vCPUs (AMD EPYC), summing to 25 s.", "Its runs, timed or not, include those on the perfect crystal, and the semilocal search for the defect's structures."]}}